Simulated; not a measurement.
{"material": "amorphous Si₈₀Al₂₀ oxynitride with 73% N", "family": "silicate glasses and oxynitrides", "design": {"base": "Si", "second": "Al", "second_percent": 20, "third": null, "third_percent": 0, "fourth": null, "fourth_percent": 0, "nitrogen": 73}, "nominal_atomic_percent": {"Al": 8.36, "N": 42.48, "O": 15.71, "Si": 33.45}, "method": "One cell of this glass, which learned potentials quenched from the melt and DFT then relaxed. One cell's values scatter about the glass's. Springs kept the hot anions from pairing. So fast a quench leaves more disorder than a real glass has, and the composition may really crystallise or unmix. VASP then calculated the cells in r²SCAN+rVV10 at one k-point, without spin. A cell counts as relaxed if no force is over 0.15 eV/Å. A learned potential proposes how the ions follow a strain or a field, and directions in which it slides are pinned. That can leave one cell's modulus a fifth too high. The moduli are Voigt's averages, an upper bound. Neighbours are counted within 1.32 times the cation's usual distance to its three nearest anions, and their means are over the cations. The mean bond length averages each kind of bond's median. The formation energy is from the elements' crystals and molecules, whose runs had their own cutoff and k-meshes, with no correction. The electrons' responses are plain r²SCAN's. The spectrum is of independent electrons on a finer mesh, with the empty bands raised by HSE06's shift. Tauc's line is fitted where α is 30,000 to 200,000 per cm, and no gap is given where it ends well below the cells' lowest transitions. The index is at 633 nm, from ε∞ in a finite field, with that spectrum's dispersion.", "check_against_measurements": {"summary": "Against measurements on dense films and bulk glasses of oxides and oxynitrides, this method's mean error, and its root-mean-square error in a change, were: density 1% low and 5% (45 cases); Young's modulus 18% low and 21% (29 cases); index 1% high and 3% (34 cases); dielectric constant κ 3% low and 37% (76 cases); Tauc gap 13% low and 23% (31 cases, and 1 with no value). Over amorphous materials of all sorts, they were 1% high and 2% for 50 bond lengths, and 1% high and 13% for 53 coordination numbers. No formation energy or thermal conductivity was compared.", "properties": {"density": {"bar": "met", "least_change_taken_as_resolved": "12%"}, "Young's modulus": {"bar": "missed, with an error in a change of 21% (23% among films), against a bar of 11% and 64% for predicting no change", "least_change_taken_as_resolved": "26%"}, "refractive index": {"bar": "missed, with an error in a change of 4.1% among films, against a bar of 3.5% and 19% for predicting no change", "least_change_taken_as_resolved": "7%"}, "dielectric constant κ": {"bar": "missed, with an error in a change of 37% (45% among films), against a bar of 15% and 90% for predicting no change", "least_change_taken_as_resolved": "45%"}, "Tauc gap": {"bar": "missed, with an error in a change of 23%, against a bar of 9% and 39% for predicting no change", "least_change_taken_as_resolved": "26%"}, "mean bond length": {"bar": "missed, with an error in a change of 2.7% among films, against a bar of 2% and 22% for predicting no change", "least_change_taken_as_resolved": "4%"}, "mean coordination number": {"bar": "missed, with an error in a change of 13% (15% among films), against a bar of 10% and 69% for predicting no change", "least_change_taken_as_resolved": "17%"}}}, "atoms_in_the_cell": {"Al": 8, "N": 42, "O": 15, "Si": 33}, "density_g_per_cm3": 2.921, "youngs_modulus_gpa": 208.593, "mean_coordination": 4.098, "mean_bond_length_angstrom": 1.751, "formation_energy_ev_per_atom": -1.526, "static_dielectric_constant": 7.74, "refractive_index": 1.907, "tauc_gap_ev": 4.985, "bulk_modulus_gpa": 139.338, "shear_modulus_gpa": 83.404, "electronic_dielectric_constant": 3.549, "hse06_gap_between_levels_at_gamma_ev": 4.622, "failures": [], "structure_from_the_learned_potential": {"cubic_cell_side_angstrom": 10.408, "positions_angstrom": {"Al": [[7.014, 3.426, 6.37], [3.54, 3.472, 10.238], [5.109, 5.289, 8.11], [5.715, 3.261, 3.95], [10.022, 6.409, 8.749], [3.182, 9.297, 6.825], [2.029, 0.779, 5.566], [3.785, 6.815, 5.251]], "N": [[7.053, 7.931, 1.237], [7.947, 10.192, 2.62], [6.418, 3.803, 8.124], [1.907, 7.108, 4.789], [10.04, 9.152, 1.508], [6.194, 8.886, 8.085], [6.649, 1.0, 9.054], [1.614, 4.425, 3.94], [3.331, 8.137, 8.258], [4.809, 7.695, 0.207], [4.855, 5.857, 6.404], [1.173, 9.413, 6.404], [4.222, 8.508, 2.508], [5.82, 0.042, 1.243], [4.497, 8.586, 5.519], [6.57, 6.184, 9.168], [9.134, 4.83, 8.772], [4.991, 2.422, 10.247], [3.598, 0.61, 6.581], [5.994, 5.245, 1.419], [2.244, 3.102, 1.193], [0.542, 8.812, 9.033], [9.567, 5.875, 4.765], [6.884, 4.675, 4.426], [8.855, 10.09, 7.474], [2.001, 7.88, 0.533], [5.669, 2.567, 5.59], [7.659, 3.317, 0.081], [8.592, 9.797, 10.061], [0.78, 2.145, 5.56], [7.15, 7.514, 5.492], [6.711, 2.502, 2.577], [4.252, 3.87, 3.094], [3.27, 5.837, 1.954], [7.641, 5.364, 6.636], [8.459, 4.869, 2.263], [9.544, 7.409, 7.246], [3.714, 4.864, 9.092], [0.422, 6.413, 2.447], [5.079, 0.503, 3.882], [1.388, 6.14, 8.697], [2.407, 9.877, 4.181]], "O": [[9.798, 6.765, 0.295], [9.06, 0.613, 4.835], [2.114, 4.293, 6.709], [1.94, 3.12, 9.124], [10.045, 2.276, 9.732], [5.036, 6.378, 3.96], [9.128, 3.24, 4.2], [8.186, 2.158, 6.634], [10.237, 8.884, 4.078], [1.113, 0.662, 0.123], [10.314, 4.256, 0.614], [4.257, 10.107, 9.639], [10.408, 1.134, 3.027], [3.115, 2.325, 4.88], [6.79, 10.225, 5.89]], "Si": [[0.804, 5.977, 4.099], [5.53, 8.791, 1.45], [0.487, 7.661, 1.307], [5.322, 0.779, 10.186], [7.149, 3.864, 1.612], [1.93, 3.402, 5.335], [8.628, 6.671, 6.034], [4.787, 5.392, 2.645], [6.423, 0.821, 2.691], [9.779, 5.496, 1.477], [6.468, 2.683, 9.381], [6.279, 6.581, 0.343], [6.248, 5.968, 5.421], [1.16, 2.339, 0.013], [1.314, 8.738, 4.794], [1.944, 7.702, 9.166], [6.177, 8.734, 6.247], [8.168, 0.624, 6.228], [2.673, 4.147, 2.513], [8.206, 9.21, 1.212], [4.056, 9.507, 3.954], [10.362, 9.922, 10.26], [7.555, 5.121, 8.309], [2.236, 4.691, 8.316], [4.737, 8.652, 9.035], [10.214, 8.981, 7.436], [8.52, 4.723, 3.969], [10.013, 1.953, 4.419], [4.522, 1.431, 5.43], [9.57, 10.129, 3.22], [9.231, 3.636, 9.929], [7.57, 10.02, 8.668], [3.392, 7.406, 1.38]]}}, "structure_relaxed_by_dft": {"cubic_cell_side_angstrom": 10.387, "positions_angstrom": {"Al": [[7.002, 3.444, 6.341], [3.527, 3.47, 10.225], [5.101, 5.28, 8.102], [5.711, 3.239, 3.935], [10.003, 6.393, 8.718], [3.173, 9.284, 6.823], [2.026, 0.783, 5.561], [3.764, 6.808, 5.259]], "N": [[7.04, 7.904, 1.233], [7.927, 10.156, 2.622], [6.402, 3.801, 8.099], [1.905, 7.096, 4.787], [10.02, 9.13, 1.51], [6.178, 8.867, 8.069], [6.624, 0.998, 9.027], [1.609, 4.411, 3.933], [3.325, 8.116, 8.236], [4.796, 7.669, 0.209], [4.841, 5.852, 6.401], [1.179, 9.406, 6.399], [4.21, 8.481, 2.509], [5.802, 0.036, 1.242], [4.479, 8.582, 5.509], [6.564, 6.176, 9.145], [9.125, 4.811, 8.739], [4.978, 2.424, 10.234], [3.59, 0.612, 6.578], [5.976, 5.226, 1.414], [2.237, 3.091, 1.191], [0.541, 8.792, 9.016], [9.545, 5.872, 4.749], [6.868, 4.657, 4.419], [8.844, 10.08, 7.459], [2.0, 7.862, 0.532], [5.658, 2.567, 5.581], [7.645, 3.307, 0.071], [8.568, 9.771, 10.04], [0.77, 2.142, 5.563], [7.126, 7.51, 5.473], [6.709, 2.488, 2.571], [4.247, 3.852, 3.094], [3.26, 5.817, 1.96], [7.628, 5.358, 6.611], [8.43, 4.876, 2.25], [9.527, 7.401, 7.223], [3.711, 4.863, 9.088], [0.428, 6.393, 2.438], [5.065, 0.502, 3.872], [1.389, 6.127, 8.673], [2.395, 9.868, 4.172]], "O": [[9.777, 6.742, 0.278], [9.039, 0.617, 4.824], [2.117, 4.283, 6.695], [1.943, 3.111, 9.101], [10.028, 2.258, 9.692], [5.027, 6.361, 3.97], [9.127, 3.237, 4.152], [8.179, 2.181, 6.614], [10.208, 8.86, 4.082], [1.113, 0.654, 0.134], [10.292, 4.228, 0.618], [4.246, 10.079, 9.62], [0.012, 1.124, 3.016], [3.105, 2.318, 4.875], [6.773, 10.221, 5.893]], "Si": [[0.802, 5.965, 4.094], [5.518, 8.764, 1.451], [0.487, 7.64, 1.296], [5.299, 0.781, 10.169], [7.132, 3.851, 1.599], [1.919, 3.392, 5.324], [8.606, 6.672, 6.012], [4.781, 5.378, 2.651], [6.411, 0.809, 2.689], [9.761, 5.48, 1.47], [6.445, 2.679, 9.356], [6.269, 6.56, 0.34], [6.223, 5.961, 5.4], [1.163, 2.329, 0.013], [1.309, 8.726, 4.792], [1.942, 7.685, 9.148], [6.155, 8.724, 6.234], [8.155, 0.642, 6.222], [2.671, 4.128, 2.511], [8.184, 9.18, 1.209], [4.041, 9.492, 3.944], [10.336, 9.898, 10.237], [7.547, 5.112, 8.286], [2.24, 4.682, 8.303], [4.726, 8.623, 9.02], [10.197, 8.972, 7.423], [8.505, 4.717, 3.951], [9.999, 1.949, 4.406], [4.512, 1.435, 5.427], [9.55, 10.101, 3.208], [9.215, 3.62, 9.898], [7.549, 9.999, 8.648], [3.385, 7.385, 1.383]]}}, "run_times": ["melt and quench on the learned potential PET-MAD-S 1.6 (with VASP's single points, to correct its pressure), 6 runs (98 to 103 atoms): 2,912 to 7,183 s each on 4 vCPUs (AMD EPYC, Intel Xeon).", "r²SCAN+rVV10 relaxation in VASP, 6 runs (98 to 103 atoms): 190 to 363 s each on 16 vCPUs (AMD EPYC, Intel Xeon).", "r²SCAN response to a field in VASP, 4 runs (98 to 103 atoms): 586 to 820 s each on 16 vCPUs (AMD EPYC, Intel Xeon).", "r²SCAN+rVV10 force constants in VASP, 4 runs (98 to 103 atoms): 353 to 515 s each on 16 vCPUs (AMD EPYC, Intel Xeon).", "r²SCAN+rVV10 elastic constants in VASP, 6 runs (98 to 103 atoms): 376 to 889 s each on 16 vCPUs (AMD EPYC).", "HSE06 levels in VASP, 4 runs (98 to 103 atoms): 113 to 161 s each on 16 vCPUs (AMD EPYC).", "r²SCAN optical spectrum in VASP, 4 runs (98 to 103 atoms): 406 to 775 s each on 16 vCPUs (AMD EPYC, Intel Xeon)."]}